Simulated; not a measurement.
{"series": "Loss of MeCp from M(MeCp)(chd) as a radical, in the gas", "what_changes": "the central atom, M", "about": "These values are gathered from the members' own records, and the series may have further members that aren't given here. A pair of members is compared in the methods that have both. The methods disagree on it if two put it in opposite orders, each by more than any stated margin, and it's otherwise too close to tell if one is within that margin. Signs are counted likewise. A percentage is null where the mean size is within the margin. Agreement between methods doesn't show that they're right.", "quantities": [{"quantity": "the reaction's enthalpy at 298 K, in kJ/mol", "methods_and_checks": ["Single points, in Gaussian bases, on PBE0-D3(BJ) structures, with shared vibrational and spin–orbit terms. CCSD(T) is in a triple-zeta basis, with MP2's correction to quadruple zeta. A member may never have been made. The check that follows covers only the members that are marked as within it. On 30 measured transition metals' bond enthalpies (nearly all to F, Cl or methyl, and none of them to Zr or Hf), ωB97M-V is off by a mean of 18 kJ/mol (4.8%), and passes the marks that were set beforehand."], "members": [{"member": "Co(MeCp)(chd)", "note": "ωB97M-V's reaction energy is 93 kJ/mol below CCSD(T)'s 516 (both electronic), so the main value is unsure. The methods disagree on the spin of Co(chd): the broken-symmetry doublet (a mixture of spins, with ⟨S²⟩ = 1.09 in ωB97M-V) is lower in ωB97M(2). Every value is for the quartet. CCSD(T) is unsure for Co(MeCp)(chd), whose T1 diagnostic is 0.041. CCSD(T) is unsure for Co(chd), whose T1 diagnostic is 0.069. Its own record has more doubts.", "ωB97M-V": 406.7, "PBE0-D3(BJ)": 386.1, "r²SCAN-D4": 435.2, "ωB97M(2)": 626.3, "CCSD(T)": 499.4}, {"member": "Rh(MeCp)(chd)", "note": "ωB97M-V's reaction energy is 42 kJ/mol below CCSD(T)'s 486 (both electronic), so the main value is unsure. Its own record has more doubts.", "ωB97M-V": 429.2, "PBE0-D3(BJ)": 432.2, "r²SCAN-D4": 436.6, "ωB97M(2)": 486.3, "CCSD(T)": 471.4}, {"member": "Ir(MeCp)(chd)", "ωB97M-V": 528.4, "PBE0-D3(BJ)": 514.8, "r²SCAN-D4": 489.1, "ωB97M(2)": 556.4, "CCSD(T)": 524.6}], "agreement": {"margin": 4.0, "all methods": {"on_each_member's_sign": {"agree": 3, "disagree": 0}, "on_each_pair's_order": {"agree": 1, "disagree": 2}}, "PBE0-D3(BJ) against ωB97M-V": {"on_each_member's_sign": {"agree": 3, "disagree": 0}, "on_each_pair's_order": {"agree": 3, "disagree": 0}, "mean_difference": -10.4, "mean_absolute_difference_as_percent_of_the_mean_size": 2.7, "mean_absolute_difference_in_changes_between_members_as_percent_of_their_mean_size": 19.4}, "r²SCAN-D4 against ωB97M-V": {"on_each_member's_sign": {"agree": 3, "disagree": 0}, "on_each_pair's_order": {"agree": 2, "disagree": 0, "too_close_to_tell": 1}, "mean_difference": -1.13, "mean_absolute_difference_as_percent_of_the_mean_size": 5.5, "mean_absolute_difference_in_changes_between_members_as_percent_of_their_mean_size": 55.7}, "ωB97M(2) against ωB97M-V": {"on_each_member's_sign": {"agree": 3, "disagree": 0}, "on_each_pair's_order": {"agree": 1, "disagree": 2}, "mean_difference": 102.0, "mean_absolute_difference_as_percent_of_the_mean_size": 22.3, "mean_absolute_difference_in_changes_between_members_as_percent_of_their_mean_size": 157.4}, "CCSD(T) against ωB97M-V": {"on_each_member's_sign": {"agree": 3, "disagree": 0}, "on_each_pair's_order": {"agree": 2, "disagree": 1}, "mean_difference": 43.7, "mean_absolute_difference_as_percent_of_the_mean_size": 10.2, "mean_absolute_difference_in_changes_between_members_as_percent_of_their_mean_size": 79.3}}}]}